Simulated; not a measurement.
{"formula": "La2NiInO6", "space_group": "P2_1/c", "property": "band gap and magnetic moments under pressure", "method": {"name": "r²SCAN+U (U = 2.4 eV on Ni), from cells of slightly less and more volume with the shape and atoms relaxed, at 0 K", "program": "dft", "known_error": "In our tests of r²SCAN on nine mostly stiff crystals without moments, the gap's dE/d ln V was on average 1.0 eV from the measured one and its dE/dP 7 meV per GPa, though a soft crystal's error per GPa can be many times that, and those tests say nothing of a magnet's slopes."}, "notes": ["The remaining notes are on the crystal's structure and ground state.", "In our tests on oxides, the gap in r²SCAN with a U missed measured ones by 0.5 eV on average, and was about as often too wide as too narrow.", "r²SCAN+U can choose the wrong magnetic order, or give one to a crystal that really has none."], "caution": "Some of these results are doubtful; see the notes after them.", "structure": {"cell": {"a": 5.577, "b": 5.589, "c": 9.772, "beta": 122.52}, "sites": [["La", "4e", 0.2329, 0.0387, 0.7455], ["Ni", "2a", 0, 0, 0], ["In", "2d", 0.5, 0, 0.5], ["O", "4e", 0.1466, 0.2263, 0.4501], ["O", "4e", 0.2161, 0.7014, 0.4471], ["O", "4e", 0.3424, 0.0218, 0.2501]], "relaxed_in": "r²SCAN+U (U = 2.4 eV on Ni)", "starting_structure": "a calculated one from the Alexandria database"}, "values": {"gap_slope_with_pressure_meV_per_GPa": -12.9, "gap_slope_with_log_volume_eV": 1.86, "least_direct_gap_slope_with_log_volume_eV": 0.61, "log_moment_slope_with_log_volume": 1.5, "hydrostatic_bulk_modulus_GPa": 144}, "ground_state": {"method": "r²SCAN+U", "program": "dft", "energy_above_hull_meV_per_atom": 52, "band_gap_eV": 0.5, "magnetic_order": "ferromagnetic"}, "notes_on_the_results": {"notes": ["With 2% less and more volume (steps of 0.02 in ln V), and the shape and atoms relaxed, in the same magnetic order, the pressure changes by +3.04 and −2.71 GPa, which is a bulk modulus of 144 GPa. Each 1% of volume changes a by 0.23%, b by 0.35% and c by 0.29%, and the angles too.", "The r²SCAN+U gap changes by −38 meV when squeezed and by +37 meV when stretched, so dE/d ln V is 1.86 eV and dE/dP is −12.9 meV per GPa.", "The least direct gap changes by −13 meV when squeezed and by +11 meV when stretched, so its dE/d ln V is 0.61 eV and its dE/dP is −4.2 meV per GPa.", "The integral of the spin density's size, which is 0.15 μB per atom, changes by −2.89% when squeezed and by +3.11% when stretched, so d ln m/d ln V is 1.50. The net moment doesn't change.", "A slope of under 1 eV in the volume is within the method's error, so even its sign is unsure.", "The remaining notes are on the crystal's structure and ground state.", "The gap depends on the magnetic order: on the k-points of the final runs in r²SCAN+U, an order with opposed spins at +6.0 meV per Ni has a gap about 0.4 eV wider than the given order's."]}, "run_times": {"this_property": ["r²SCAN+U relaxation in a fixed cell, 9 runs (20 atoms, 150 k-points, spin-polarised): from 25 s (3 steps) to 81 s (4 steps) on 16 vCPUs, summing to 7.6 min.", "r²SCAN+U single point with band energies, 3 runs (20 atoms, 150 k-points, spin-polarised): from 19 s (bands at 50 k-points) to 39 s (bands at 54 k-points) on 16 vCPUs, summing to 79 s.", "Together these used 2.4 vCPU-hours."]}}